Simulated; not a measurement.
{"title": "The resistivity that dilute Cl adds to Pd2Al3", "method": "Plane-wave PAW DFT in our DFT code, at 570 eV with a Fermi–Dirac smearing of 0.1 eV. In a small cell of 90 sites, r²SCAN relaxed each defect from one or more shaken starts with no symmetry, and the lowest end was searched for lower electronic and magnetic states in each functional but LAK, which is run without spin, and only where r²SCAN finds no moment. A moment that gains under 0.01 eV is dropped. That form, and up to two within 0.2 eV of it, were then relaxed with their symmetry held in a large cell of 180 sites at the crystal's own lattice, which chose between them. The resistivity is that of a lone defect in the infinite metal, to all orders in the large cell's self-consistent potential (on 3×3×3 k-points), and is averaged over its equivalent sites and orientations. One at.% is one defect for each 100 of the crystal's atoms. PBEsol, RPBE and LAK take the same structure, scaled to their own volume of the crystal. It's the cold, dilute limit, with no phonons, clusters or Kondo effect, and with no spin–orbit coupling unless that is named.", "our tests": "In our r²SCAN tests on about ten symmetric defects in six good metals, a denser mesh or a smearing of 0.04 eV changed the resistivity by at most 2%, and a cell of half the size by at most 4% (or 5% for one very weak scatterer). On 28 impurities' places, about twice as many fresh starts of the same kinds found nothing lower by more than about 0.01 eV, but other kinds of start often did. The functionals' spread is no bound on the error. Every guest between the sites also had a separate search, which began with it in a host atom's place. That found a lower form for about one in twelve, all in compounds, and their records give that form or tell of it. About half of all the guests between the sites also had a wider search in VASP, which led to a form lower than ours for about 4% of them, so some of the rest probably have one too. Where H, B, C, N, O, F, P, S, Cl or Ar stands for a host atom, it was also searched from farther off that site. That found a lower form or pair at about one site in five, as their records say. Other guests had that search only in a few roomy hosts. About 600 of the searched sites also had a wider search in VASP, which led to a still lower form or pair at about 4% of them, so some of the rest probably have one too.", "lab check": "This method passed its lab check on elemental metals. The main method differed from the measured residual resistivities of 67 solutes and vacancies, in 12 elemental metals, by 30% on average, where our limit for passing is 35%. The 6 vacancies were off by a factor of 1.6 on average (5 too high), and the 12 solutes in cobalt by a factor of 1.6 on average (11 too low). The worst was a magnetic solute, too low by a factor of 4.9 in r²SCAN, but within a quarter in three other functionals. The main method differed from 6 less certain values, among them Ru's only two, by a factor of 2.3 on average. We found no measurement for Rh, Ir or a compound.", "host": {"formula": "Pd2Al3", "structure": "D513", "space group": "P-3m1 (164)", "a, b and c in r²SCAN, Å": [4.218, 4.218, 5.163]}, "defects": [{"defect": "Cl begun between the sites, with a host atom displaced", "the added resistivity in the dilute limit, in µΩ·cm per at.%, as a mean over directions": {"r²SCAN": 32.4, "PBEsol": 31.9, "RPBE": 31.1, "LAK": 32.1}, "the methods' range, as % of their mean": 4, "that resistivity along each axis, in r²SCAN": {"a": 27.7, "c": 41.8}, "that resistivity from the small cell, in r²SCAN": {"relaxed": 32.5}, "the relaxed defect, in r²SCAN": {"nearest atoms' distances from it, Å (and those of their sites in the perfect crystal)": ["1 Al at 2.19 (1.89)", "1 Al at 2.32 (1.88)"], "largest move of a host atom, Å": 3.13, "swelling of the crystal at a fixed number of sites, Å³, from the stress": 16.1, "Bader charge, e": -1.08, "host atoms' median Bader charges, e": {"Pd": -2.73}}, "search": {"starts": 7, "of which ended in this form": 2, "next lowest ends, in r²SCAN": [{"eV higher, in the small cell": 0.97, "nearest atoms": {"Al": 2, "Pd": 2}, "shortest distance, Å": 2.3}, {"eV higher, in the small cell": 1.23, "nearest atoms": {"Al": 7, "Pd": 3}, "shortest distance, Å": 2.44}]}, "doubts": ["Some of these results are doubtful; see the notes after them."], "notes_on_the_results": {"doubts": ["A host atom has moved 3.13 Å from its site, so the name says only how the defect began, and the method is less reliable for it."]}}, {"defect": "Cl bound to a vacancy on the Al site 1a", "the added resistivity in the dilute limit, in µΩ·cm per at.%, as a mean over directions": {"r²SCAN": 23.7, "PBEsol": 22.1, "RPBE": 22.6, "LAK": 25.2}, "the methods' range, as % of their mean": 13, "that resistivity along each axis, in r²SCAN": {"a": 19.7, "c": 31.9}, "that resistivity from the small cell, in r²SCAN": {"relaxed": 23.6, "with the host's atoms left on their sites": 22.2}, "the relaxed defect, in r²SCAN": {"nearest atoms' distances from it, Å (and those of their sites in the perfect crystal)": ["3 Pd at 2.55 (2.44)", "3 Al at 2.82 (2.70)", "3 Pd at 2.92 (2.85)"], "largest move of a host atom, Å": 0.13, "distance from the site's middle, Å": 0.66, "swelling of the crystal at a fixed number of sites, Å³, from the stress": 7.8, "Bader charge, e": -0.61, "host atoms' median Bader charges, e": {"Pd": -2.72}}, "search": {"starts": 2, "of which ended in this form": 2}}, {"defect": "Cl bound to a vacancy on the Al site 2d", "the added resistivity in the dilute limit, in µΩ·cm per at.%, as a mean over directions": {"r²SCAN": 27.4, "PBEsol": 25.6, "RPBE": 25.8, "LAK": 28.8}, "the methods' range, as % of their mean": 12, "that resistivity along each axis, in r²SCAN": {"a": 22.6, "c": 36.9}, "that resistivity from the small cell, in r²SCAN": {"relaxed": 26.8, "with the host's atoms left on their sites": 26.6}, "the relaxed defect, in r²SCAN": {"nearest atoms' distances from it, Å (and those of their sites in the perfect crystal)": ["1 Pd at 2.39 (2.16)", "1 Al at 2.41 (2.19)", "1 Pd at 2.60 (2.46)", "1 Al at 2.75 (2.60)", "1 Pd at 2.95 (2.84)"], "largest move of a host atom, Å": 0.26, "distance from the site's middle, Å": 0.91, "swelling of the crystal at a fixed number of sites, Å³, from the stress": 9.4, "Bader charge, e": -0.76, "host atoms' median Bader charges, e": {"Pd": -2.72}}, "search": {"starts": 2, "of which ended in this form": 2}}, {"defect": "Cl bound to a vacancy on the Pd site", "the added resistivity in the dilute limit, in µΩ·cm per at.%, as a mean over directions": {"r²SCAN": 26.3, "PBEsol": 26.4, "RPBE": 25.9, "LAK": 25.9}, "the methods' range, as % of their mean": 2, "that resistivity along each axis, in r²SCAN": {"a": 22.7, "c": 33.6}, "that resistivity from the small cell, in r²SCAN": {"relaxed": 26.3, "with the host's atoms left on their sites": 30.4}, "the relaxed defect, in r²SCAN": {"nearest atoms' distances from it, Å (and those of their sites in the perfect crystal)": ["1 Al at 2.16 (1.79)"], "largest move of a host atom, Å": 0.37, "distance from the site's middle, Å": 0.73, "swelling of the crystal at a fixed number of sites, Å³, from the stress": 11.3, "Bader charge, e": -1.08, "host atoms' median Bader charges, e": {"Pd": -2.73}}, "search": {"starts": 2, "of which ended in this form": 2}}], "where it sits": {"about": "Each place's energy over the lowest one's, in eV, with any host atom that it replaces returned to the crystal. Vibrations are left out, and this doesn't say how much dissolves. The energies depend on the host's chemical potentials, and are given at the two outer bounds, where one of its own point defects costs nothing. A compound that forms a second phase first can stop an eV or more short of either. A functional is left out if those defects lack it, or if in it they would form by themselves. A place that is lowest at both bounds is lowest at any composition, and otherwise these don't settle it.", "at the bound that is rich in Pd": {"begun between the sites, with a host atom displaced": {"r²SCAN": 0.0, "PBEsol": 0.0, "RPBE": 0.0}, "bound to a vacancy on the Al site 1a": {"r²SCAN": 0.9, "PBEsol": 1.06, "RPBE": 0.92}, "bound to a vacancy on the Al site 2d": {"r²SCAN": 0.51, "PBEsol": 0.7, "RPBE": 0.55}, "bound to a vacancy on the Pd site": {"r²SCAN": 0.09, "PBEsol": 0.1, "RPBE": 0.08}}, "at the bound that is rich in Al": {"begun between the sites, with a host atom displaced": {"r²SCAN": 0.96, "PBEsol": 0.81, "RPBE": 0.8}, "bound to a vacancy on the Al site 1a": {"r²SCAN": 2.57, "PBEsol": 2.47, "RPBE": 2.3}, "bound to a vacancy on the Al site 2d": {"r²SCAN": 2.18, "PBEsol": 2.11, "RPBE": 1.93}, "bound to a vacancy on the Pd site": {"r²SCAN": 0.0, "PBEsol": 0.0, "RPBE": 0.0}}, "halfway between those": {"begun between the sites, with a host atom displaced": {"r²SCAN": 0.43, "PBEsol": 0.35, "RPBE": 0.36}, "bound to a vacancy on the Al site 1a": {"r²SCAN": 1.69, "PBEsol": 1.72, "RPBE": 1.57}, "bound to a vacancy on the Al site 2d": {"r²SCAN": 1.3, "PBEsol": 1.36, "RPBE": 1.2}, "bound to a vacancy on the Pd site": {"r²SCAN": 0.0, "PBEsol": 0.0, "RPBE": 0.0}}}, "series": ["The resistivity of Cl between the sites in conductors for wiring", "The resistivity of foreign atoms between the sites of Pd2Al3", "The resistivity of Cl in place of an atom in conductors for wiring", "The resistivity of foreign atoms on the Al site 1a of Pd2Al3", "The resistivity of foreign atoms on the Al site 2d of Pd2Al3", "The resistivity of foreign atoms on the Pd site of Pd2Al3"], "structures, in r²SCAN": {"crystal": {"primitive vectors, Å": [[4.218, 0.0, 0.0], [-2.109, 3.6529, 0.0], [0.0, 0.0, 5.1626]], "atoms, Å": ["Al 0 0 0", "Al 0 2.4353 3.3336", "Al 2.109 1.2176 1.829", "Pd 0 2.4353 0.8108", "Pd 2.109 1.2176 4.3517"], "supercell, in primitive vectors": [[0, 0, -3], [4, 2, -1], [-2, -4, -1]]}, "Cl begun between the sites, with a host atom displaced": {"place in the crystal, Å": [-0.503, 2.145, 1.537], "nearest atoms, from there": ["Cl 0 0 0", "Al 0.536 0.309 2.1", "Al -1.985 -1.146 0.369", "Al 0.485 -2.169 -1.827", "Al -1.636 1.505 -1.827", "Al 2.814 -1.032 0.288", "Al 0.514 2.953 0.288", "Pd -1.687 -0.974 -2.447", "Pd 2.692 1.554 1.115", "Al 0.499 0.288 -3.314", "Al 2.553 1.474 -1.64", "Pd -1.637 -0.945 2.876", "Pd 2.624 -0.947 -2.361", "Pd 0.492 2.746 -2.361", "Pd -3.706 0.293 -0.748", "Pd -1.599 -3.356 -0.748", "Pd 2.626 -0.91 2.801", "Pd 0.525 2.729 2.801", "Al -3.748 0.335 1.815", "Al -1.584 -3.414 1.815", "Al 0.497 -2.155 3.634", "Al -1.617 1.508 3.634", "Pd 2.57 -3.325 -0.731", "Pd -1.594 3.888 -0.731", "Pd 0.493 0.285 4.543", "Al -3.713 2.716 0.278", "Al 0.496 -4.574 0.278"]}, "Cl bound to a vacancy on the Al site 1a": {"place in the crystal, Å": [0.0, 0.0, 0.0], "nearest atoms, from there": ["Cl 0 0 0.662", "Pd 2.17 1.253 -0.835", "Pd -2.17 1.253 -0.835", "Pd 0 -2.506 -0.835", "Pd 2.206 -1.274 0.837", "Pd 0 2.547 0.837", "Pd -2.206 -1.274 0.837", "Al 2.131 -1.23 -1.839", "Al 0 2.461 -1.839", "Al -2.131 -1.23 -1.839", "Al 2.216 1.279 1.85", "Al -2.216 1.279 1.85", "Al 0 -2.559 1.85", "Al 2.09 1.206 -3.334", "Al -2.09 1.206 -3.334", "Al 0 -2.413 -3.334", "Al 2.13 -1.23 3.346", "Al 0 2.459 3.346", "Al -2.13 -1.23 3.346", "Al 2.117 3.665 -0.002", "Al 2.116 -3.666 -0.002", "Al -4.233 0 -0.002", "Al 4.233 0 -0.002", "Al -2.117 3.665 -0.002", "Al -2.116 -3.666 -0.002"]}, "Cl bound to a vacancy on the Al site 2d": {"place in the crystal, Å": [0.0, 2.435, 3.334], "nearest atoms, from there": ["Cl -0.74 0.156 -0.499", "Pd -0.001 -0.001 2.681", "Pd 2.154 -1.246 1.027", "Pd 0.103 -0.01 -2.726", "Pd 0.005 2.55 1.052", "Pd -2.214 -1.291 1.081", "Al 2.17 -1.236 -1.506", "Al 2.078 1.2 1.776", "Al 0.022 2.598 -1.511", "Al 0.012 -2.419 1.85", "Al -2.336 -1.339 -1.509", "Al -2.111 1.231 2.017", "Al 2.143 1.234 -3.362", "Al 0.006 -2.451 -3.389", "Al 2.096 -3.634 0.001", "Al 4.205 0.001 0.003", "Al 2.121 3.651 0.008", "Al -2.115 3.664 0.007", "Al -2.118 1.224 -3.459", "Al -2.115 -3.69 0.014", "Al -4.293 0.004 0.015", "Al 2.116 -1.218 3.65", "Al 0.017 2.438 3.664", "Al -2.104 -1.227 3.679", "Pd -2.124 -1.223 -4.142", "Pd 0.002 2.461 -4.151", "Pd 2.147 -1.236 -4.168"]}, "Cl bound to a vacancy on the Pd site": {"place in the crystal, Å": [0.0, 2.435, 0.811], "nearest atoms, from there": ["Cl 0 0 0.733", "Al 0 0 -2.596", "Al 2.127 1.228 -1.077", "Al 0 -2.456 -1.077", "Al -2.127 1.228 -1.077", "Al 0 0 2.888", "Al 2.358 -1.361 1.052", "Al -2.358 -1.361 1.052", "Al 0 2.723 1.052", "Pd 2.141 -1.236 -1.649", "Pd -2.141 -1.236 -1.649", "Pd 0 2.472 -1.649", "Pd 2.099 3.609 -0.006", "Pd 2.076 -3.623 -0.006", "Pd -4.175 0.014 -0.006", "Pd 4.175 0.014 -0.006", "Pd -2.099 3.609 -0.006", "Pd -2.076 -3.623 -0.006", "Pd 2.119 -1.223 3.552", "Pd -2.119 -1.223 3.552", "Pd 0 2.447 3.552", "Al 2.106 -1.216 -4.148", "Al -2.106 -1.216 -4.148", "Al 0 2.432 -4.148"]}}, "run_times": ["r²SCAN relaxation of the perfect crystal in our DFT code (5 atoms): 21 s on 8 vCPUs (AMD EPYC).", "r²SCAN relaxations from several starts, without symmetry, in our DFT code, 4 runs (90 to 91 atoms): 756 to 1,751 s each on 16 vCPUs (AMD EPYC, AMD EPYC 9755).", "r²SCAN search for lower electronic states in our DFT code, 4 runs (90 to 91 atoms): 468 to 1,042 s each on 16 vCPUs (Intel Xeon, Intel Xeon 6975P-C).", "PBEsol stresses of the perfect crystal, for its volume, in our DFT code (5 atoms): 26 s on 8 vCPUs (AMD EPYC).", "PBEsol search for lower electronic states in our DFT code, 4 runs (90 to 91 atoms): 217 to 345 s each on 16 vCPUs (Intel Xeon, Intel Xeon 6975P-C).", "RPBE stresses of the perfect crystal, for its volume, in our DFT code (5 atoms): 28 s on 8 vCPUs (AMD EPYC).", "RPBE search for lower electronic states in our DFT code, 4 runs (90 to 91 atoms): 168 to 476 s each on 16 vCPUs (AMD EPYC, Intel Xeon, Intel Xeon 6975P-C).", "r²SCAN relaxation in our DFT code, 4 runs (180 to 181 atoms): 186 to 767 s each on 16 vCPUs (AMD EPYC 9R45, Intel Xeon, Intel Xeon 6975P-C).", "r²SCAN residual resistivity in our DFT code, 11 runs (90 to 181 atoms): 111 to 1,256 s each on 16 vCPUs (AMD EPYC, AMD EPYC 9755, AMD EPYC 9R45, Intel Xeon, Intel Xeon 6975P-C, Intel Xeon Platinum 8488C).", "PBEsol residual resistivity in our DFT code, 4 runs (180 to 181 atoms): 328 to 955 s each on 16 vCPUs (Intel Xeon, Intel Xeon 6975P-C).", "RPBE residual resistivity in our DFT code, 3 runs (180 to 181 atoms): 360 to 724 s each on 16 vCPUs (Intel Xeon, Intel Xeon 6975P-C, Intel Xeon Platinum 8488C).", "LAK stresses of the perfect crystal, for its volume, in our DFT code (5 atoms): 34 s on 8 vCPUs (Intel Xeon).", "LAK residual resistivity in our DFT code, 4 runs (180 to 181 atoms): 449 to 709 s each on 16 vCPUs (AMD EPYC 9755, Intel Xeon, Intel Xeon 6975P-C).", "r²SCAN single point on the perfect supercell in our DFT code, 2 runs (90 to 180 atoms): 27 to 42 s each on 16 vCPUs (AMD EPYC).", "PBEsol single point on the perfect supercell in our DFT code (180 atoms): 31 s on 16 vCPUs (AMD EPYC).", "RPBE single point on the perfect supercell in our DFT code (180 atoms): 48 s on 16 vCPUs (AMD EPYC).", "r²SCAN stresses of the perfect crystal, for its volume, in our DFT code (5 atoms): 53 s on 8 vCPUs (Intel Xeon).", "RPBE residual resistivity in our DFT code, in which at least one calculation stopped for want of memory: 591 s on 16 vCPUs (Intel Xeon).", "RPBE residual resistivity in our DFT code (180 atoms): 22 s on one H100."]}